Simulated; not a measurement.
{"property": "capture of carriers at a defect's level", "host": "silicon", "formula": "Si", "space_group": "Fd-3m", "defect": "Sb on a site of Si next to a vacancy of Si", "symbol": "Sb_Si–v_Si", "level": "(0/-1)", "series": ["Capture at the levels of Sb_Si–v_Si in silicon", "Capture at the (0/-1) level of Sb_Si in silicon, alone and with a neighbouring defect", "Capture at the (0/-1) level of v_Si in silicon, alone and with a neighbouring defect"], "method": "Every value is calculated by DFT, and not measured, in our plane-wave PAW DFT code. Each is under its method's name: the screened hybrid HSE06; DD-r²SCAN, which is r²SCAN with a share of 1/ε∞ = 0.089 of unscreened exact exchange; the middle-range hybrid HISS; or plain r²SCAN, whose gap is too narrow. The cell has 216 sites, on r²SCAN's lattice, with a shifted 2×2×2 k-mesh and smooth cutoffs centred on 300 eV (HSE06, DD-r²SCAN, HISS and r²SCAN). Each charge's start came from a search of many sites, shapes and spins in r²SCAN and HSE06, on an earlier build. HSE06 relaxed those starts. To find two states that a downhill path joins, one charge's structure is then given the other charge and relaxed. Each method relaxed both states at those spins, and followed each along the line through the minima, with closed shells kept unpolarised. Lower electronic states were searched for at both minima's structures, and not at the other points. The points take a looser SCF tolerance than the default, which moved a test's energy by under 0.2 meV. Where the carrier leaves its orbital on the defect, the difference of the two curves is extended as a straight line. Levels have Kumagai and Oba's correction (Phys. Rev. B 89, 195205), and count from that method's own band edges. Cross-sections follow Alkauskas, Yan and Van de Walle (Phys. Rev. B 90, 075202), on each method's anharmonic curves. All take HSE06's electron–phonon coupling with the bands within 26 meV of the edge, uncorrected for the cell's charge, and a point charge's Sommerfeld factor at HSE06's harmonic mean mass. That analysis is by our own code. There is no spin–orbit coupling, dispersion term, vibrational entropy or narrowing of the gap by vibrations.", "lab_check": {"result": "This kind missed most of the marks that were set before it was compared with measurements. Only its levels passed. The figures are HSE06's, mostly for Si, Ge and GaN, and no gate oxide or silicon nitride was checked.", "levels": "Passed in HSE06 and DD-r²SCAN, and missed in the other two. 55 of 57 were found, and missed by 0.13 eV on average (10% of the gap), and by up to 0.67. DD-r²SCAN's missed by 0.13, HISS's by 0.18 and r²SCAN's by 0.28. Differences within a host missed by 0.14 eV, which is 90% of their mean size, though those over 0.2 eV had the right sign in 93% of pairs. The only three in oxides (Ga₂O₃ and ZnO) were all about 0.4 eV too shallow (34 to 71% of their depth). HSE06's gaps of GaN and AlN are 8% too narrow, and the other hybrids' 5 to 16% too wide. Oxides' gaps may be further off.", "relaxation_energies": "Missed. 20 were too large by 0.17 eV on average (53% of the measured mean), as an offset and not a factor, and the other hybrids' were larger still. In GaN about 0.07 eV of that comes from how the measured ones are defined. Changes within a host were good to 28%, and those over 0.1 eV had the right sign in 96% of pairs. Ten phonon energies were 37% too low, largely as they leave out the ions beyond the cell.", "light": "Missed. All 16 energies were too low, by 0.45 eV on average (17%; DD-r²SCAN's missed by 12% and HISS's by 11%) and by up to 1.3 in ZnO, though changes over 0.2 eV within a host all had the right sign. Ten widths in GaN were within 11% on average, but their order was unreliable.", "cross_sections": "Missed badly. 30 of 44 got a value. The 16 that release under three times their relaxation energy were off by a median factor of 10, and by up to 10⁵. The other 14 were off by a median factor of about 6,000, and by up to 10¹⁰ or more, nearly all too low, as were all 7 at attractive centres.", "barriers": "Missed. The cross-sections' own had a value for only 11, which missed by 0.02 eV on average, or as much as their size. Of the 16 classical barriers on the curves, 8 were under 0.1 eV, and the rest were 0.12 to 2.3 eV. So a high barrier or a small cross-section here doesn't show that the real capture is slow."}, "known_error": "A random sample, of 69 levels of 25 defects, was repeated in HSE06 in a cell about twice as large, at one k-point. In gaps over 2 eV the levels moved by 0.3% of the gap on average, the relaxation energies by 1.5% of their mean and the barriers by 5% of theirs. In narrower gaps those were 1.3%, 7% and 27%, the last mostly in a few cases. Cross-sections typically moved under twofold, but at worst by over 10⁵ (in Ge). By the later, fuller set of those repeats, about one in nine distances between the minima, and one in seven Huang–Rhys factors, moved by 10% or more. Searching 26 crossings in all coordinates changed their barriers by about 20% of their mean, and lowered 5 by over 0.1 eV. In a small cell, VASP's HSE06 repeated 172 sums of the two relaxation energies to 0.3% of their mean in the wider gaps, and to 0.5% in the narrower. In one more it ended in another electronic state, and was 55% higher. A barrier that rests on an extended curve is rough. Searching 61 defects again, with three times the random moves, found a lower state at 7 of their 183 stable charges (4%).", "definitions": "Q is the mass-weighted distance along the straight line from the higher charge's minimum (x = 0) to the lower's (x = 1). A charge's relaxation energy is its energy at the other's structure above its own minimum. Its phonon energy is from the cell's curvature along Q about that minimum, and its Huang–Rhys factor counts the phonons in its relaxation. A barrier on the curves is the least classical energy at which the two states meet, with the carrier at its band's edge. Tunnelling or a crossing off the line can make a real activation energy far lower, and a repulsive centre's field adds to it. Marcus's is (released − λ)²/4λ, for the mean relaxation energy λ, where the two are within twofold. A capture is inverted if it releases more than the final charge's relaxation energy. Light's energies are vertical ones, between the level and that band's edge. They're given where they lie in the gap and both charges keep the carrier on the defect, and don't show that it glows. A width is at half height, for a Gaussian. It takes one vibration along the line for all those in the cell, and so is narrower than they would give wherever soft and stiff ones both take part. A cross-section is for direct capture by many phonons alone, into one final structure, and is the coefficient over √(3kT/m), with the density-of-states mass. It leaves out capture through excited or hydrogen-like states, other vibrations, Auger capture and light, so a real one can be far larger. The carrier is taken to be in its band, though many oxides trap holes by themselves. A host's atom between the sites, with an empty site beside it, has sometimes just swung aside by about 1 Å, with its bonds whole. A small v is a vacancy.", "notes_with_values_in_HSE06_unless_they_name_another_method": ["Some of these results are doubtful; see the notes after them."], "band_gap_eV": {"HSE06": 1.14, "DD-r²SCAN": 1.15, "HISS": 1.42, "r²SCAN": 0.77}, "level_above_valence_band_eV": {"HSE06": 0.74, "DD-r²SCAN": 0.82, "HISS": 1.22, "r²SCAN": 0.52}, "distance_between_the_minima_u½Å": {"HSE06": 8.95, "DD-r²SCAN": 8.74, "HISS": 9.46, "r²SCAN": 8.39}, "longest_move_of_an_atom_Å": {"HSE06": 0.71, "DD-r²SCAN": 0.7, "HISS": 0.76, "r²SCAN": 0.68}, "states": [{"charge": 0, "net_spin_μB": 1, "structure_in_HSE06": "One Sb lies 0.45 Å from a 4-fold site of Si, with 3 Si at 2.59 to 2.60 Å. A 4-fold site of Si is empty, 1.91 Å from the Sb.", "relaxation_energy_eV": {"HSE06": 0.22, "DD-r²SCAN": 0.27, "HISS": 0.5, "r²SCAN": 0.14}, "phonon_energy_meV": {"HSE06": 10, "DD-r²SCAN": 10, "HISS": 11, "r²SCAN": 9}, "Huang_Rhys_factor": {"HSE06": 23.0, "DD-r²SCAN": 28.0, "HISS": 45.0, "r²SCAN": 16.0}}, {"charge": -1, "net_spin_μB": 0, "structure_in_HSE06": "One Sb lies between the sites, with 6 Si at 2.82 Å. A 4-fold site of Si is empty, 1.18 Å from the Sb. A 4-fold site of Si is empty, 1.18 Å from the Sb. The two empty sites are 2.36 Å apart.", "relaxation_energy_eV": {"HSE06": 0.51, "DD-r²SCAN": 0.53, "HISS": 0.57, "r²SCAN": 0.39}, "phonon_energy_meV": {"HSE06": 15, "DD-r²SCAN": 16, "HISS": 16, "r²SCAN": 15}, "Huang_Rhys_factor": {"HSE06": 33.0, "DD-r²SCAN": 34.0, "HISS": 35.0, "r²SCAN": 26.0}}], "electron_capture": {"reaction": "Sb_Si–v_Si(0) + e⁻ → Sb_Si–v_Si(-1)", "centre": "neutral", "energy_released_eV": {"HSE06": 0.4, "DD-r²SCAN": 0.33, "HISS": 0.19, "r²SCAN": 0.25}, "barrier_on_the_curves_eV": {"HSE06": 0.11, "DD-r²SCAN": 0.12, "HISS": 0.26, "r²SCAN": 0.08}, "Marcus's_barrier_eV": {"DD-r²SCAN": 0.0, "HISS": 0.06}, "absorbed_light_that_frees_the_carrier_eV": {"HSE06": 0.62, "DD-r²SCAN": 0.59, "HISS": 0.7, "r²SCAN": 0.39}, "no_cross_section": "No usable electron–phonon coupling was obtained."}, "hole_capture": {"reaction": "Sb_Si–v_Si(-1) + h⁺ → Sb_Si–v_Si(0)", "centre": "attractive", "energy_released_eV": {"HSE06": 0.74, "DD-r²SCAN": 0.82, "HISS": 1.22, "r²SCAN": 0.52}, "barrier_on_the_curves_eV": {"HSE06": "not found, as the level stops moving", "DD-r²SCAN": "not found, as the level stops moving", "HISS": "not found, as the level stops moving", "r²SCAN": "not found, as the level stops moving"}, "Marcus's_barrier_eV": {"DD-r²SCAN": 0.11, "HISS": 0.22}, "emitted_light_eV": {"HSE06": 0.52, "DD-r²SCAN": 0.55, "HISS": 0.72, "r²SCAN": 0.38}, "its_width_at_0_K_eV": {"DD-r²SCAN": 0.04, "HISS": 0.05, "r²SCAN": 0.03}, "no_cross_section": "No usable electron–phonon coupling was obtained."}, "agreement_between_methods": {"the_level_lies": {"in the gap's upper half": "HSE06, DD-r²SCAN, HISS and r²SCAN"}, "the_electron's_capture_is": {"not inverted": "HSE06, DD-r²SCAN, HISS and r²SCAN"}, "the_hole's_capture_is": {"inverted": "HSE06, DD-r²SCAN, HISS and r²SCAN"}, "range_of_λ_among_the_hybrids_as_percent_of_its_mean": 40}, "atoms_in_HSE06": {"orbital_that_takes_the_carrier": "By Löwdin's projections at x = 0.5 and one k-point, which can make like atoms differ, it has 26% on Si3 (mostly p), 22% on Si2 (mostly p), 8% on Si5 (mostly p) and 6% on Si6 (mostly p), and 11% on the half of the atoms that is furthest from the defect.", "bonds_and_near_distances_that_change_most_Å_from_0_to_-1": ["Si1–Sb1 3.521 → 2.820", "Si3–Sb1 3.481 → 2.820", "Si2–Sb1 3.480 → 2.820", "Si4–Sb1 2.593 → 2.818", "Si5–Sb1 2.603 → 2.818", "Si6–Sb1 2.604 → 2.818", "Si3–Si2 3.865 → 3.796"], "shortest_distances_between_a_vacancy's_neighbours_Å": ["Si–Sb 3.48 → 2.82 (3.85 in the perfect crystal)", "Si–Sb 3.48 → 2.82 (3.85 in the perfect crystal)", "Si–Sb 3.52 → 2.82 (3.85 in the perfect crystal)", "Si–Si 3.80 → 3.80 (3.85 in the perfect crystal)", "Si–Si 3.80 → 3.80 (3.85 in the perfect crystal)", "Si–Si 3.87 → 3.80 (3.85 in the perfect crystal)"], "columns": "atom | place at x = 0, in Å from the defect's middle | move to x = 1, in Å | moments at x = 0 and 1, in μB", "nearest_atoms": ["Sb1 | -0.54 0.56 0.56 | 0.39 -0.42 -0.42 | 0.06 0.00", "Si1 | -0.78 -1.93 -1.93 | -0.14 0.14 0.14 | -0.39 0.00", "Si2 | 1.88 0.80 -1.94 | -0.11 0.10 0.15 | 0.43 0.00", "Si3 | 1.88 -1.94 0.80 | -0.11 0.15 0.10 | 0.43 0.00", "Si4 | 0.58 2.21 2.21 | 0.04 -0.16 -0.16 | -0.03 0.00", "Si5 | -2.20 2.20 -0.59 | 0.14 -0.15 -0.04 | 0.04 0.00", "Si6 | -2.20 -0.59 2.20 | 0.14 -0.04 -0.14 | 0.04 0.00"]}, "curves_in_HSE06": {"columns": "x | Q in u½Å | the cell's energy in eV above its own minimum, of Sb_Si–v_Si(0) | of Sb_Si–v_Si(-1). Brackets mark a point that the curve leaves out, as one charge's electrons are changing their state there or before it, and a dash one that wasn't obtained.", "points": ["-1.52 | -13.60 | 2.549 | 3.247", "-1.10 | -9.84 | 1.382 | 2.055", "-0.73 | -6.55 | 0.609 | 1.245", "-0.42 | -3.76 | 0.193 | 0.783", "0.00 | 0.00 | 0.000 | 0.511", "0.17 | 1.49 | 0.021 | 0.503", "0.33 | 2.98 | 0.074 | 0.518", "0.50 | 4.47 | 0.131 | 0.433", "0.67 | 5.96 | 0.170 | 0.213", "0.83 | 7.46 | 0.187 | 0.059", "1.00 | 8.95 | 0.220 | 0.000", "1.26 | 11.31 | 0.456 | 0.182", "1.47 | 13.16 | 0.899 | 0.625", "1.69 | 15.08 | 1.664 | 1.411", "1.91 | 17.10 | 2.812 | 2.588"]}, "host_crystal": {"primitive_cell_Å": ["0.0000 2.7221 -2.7221", "-2.7221 -2.7221 0.0000", "0.0000 2.7221 2.7221"], "supercell_matrix": [[-3, -6, -3], [-3, 0, 3], [-3, 0, -3]], "nearest_image_Å": 16.3, "means_over_directions_in_HSE06": {"optical_permittivity": 11.22, "static_permittivity": 11.2}, "masses_of_one_band_and_valley_in_HSE06": {"electron": {"density_of_states": 0.32, "harmonic_mean": 0.26}, "hole": {"density_of_states": 0.57, "harmonic_mean": 0.22}}}, "notes_on_the_results": {"notes_with_values_in_HSE06_unless_they_name_another_method": ["This Sb_Si–v_Si(0) lies 0.04 eV above the lowest that was found at that charge. The level between the two charges' lowest states is at 0.78 eV from the valence band's edge.", "In the search for starts Sb_Si–v_Si(0) had another spin within 0.1 eV, so its spin is undecided.", "Sb_Si–v_Si(0) has opposed moments, and may be a broken-symmetry stand-in for its true spin state.", "In Sb_Si–v_Si(-1), Sb has left its site.", "In the search for starts Sb_Si–v_Si(-1) had another spin within 0.1 eV, so its spin is undecided.", "At the other charge's structure Sb_Si–v_Si(-1) has a lower electronic state than the one whose values are given: by 0.34 eV in HSE06 (net spin 2 μB), 0.38 eV in DD-r²SCAN (net spin 2 μB), 0.52 eV in HISS (net spin 2 μB) and 0.21 eV in r²SCAN (net spin 2 μB).", "In HSE06, DD-r²SCAN, HISS and r²SCAN the level stops moving along the line before it reaches the valence band. An excited state, which an extended curve may follow, or other motions could still take it there, so this doesn't show that holes are captured slowly.", "In HSE06, DD-r²SCAN, HISS and r²SCAN the carrier moves to other atoms on the way to the valence band, and the curves follow it. Its first orbital might still reach the band.", "In HSE06, DD-r²SCAN and r²SCAN a second electron changes its orbital between the two states, so a real capture probably passes through an excited state.", "In HSE06, DD-r²SCAN, HISS and r²SCAN an atom moves by over 0.6 Å, so one straight vibration describes the change only roughly.", "In HISS the curves leave out one or more points at or between the minima, from where the energy or slope breaks from their trend, so barriers beyond that are less sure."]}, "run_times": ["HSE06 relaxation and search for lower electronic states in our DFT code, 3 runs (215 atoms): 24 to 76 s each on one H200.", "HSE06 in our DFT code: both charges' relaxations, the points of both curves, and the searches for lower electronic states (215 atoms): 364 s on one H200.", "HSE06 relaxation of the perfect supercell, and band edges in the primitive cell, in our DFT code (216 atoms): 23 s on one H200.", "DD-r²SCAN in our DFT code: both charges' relaxations, the points of both curves, and the searches for lower electronic states (215 atoms): 484 s on one H200.", "DD-r²SCAN relaxation of the perfect supercell, and band edges in the primitive cell, in our DFT code (216 atoms): 19 s on one H200.", "HISS in our DFT code: both charges' relaxations, the points of both curves, and the searches for lower electronic states (215 atoms): 440 s on one H200.", "HISS relaxation of the perfect supercell, and band edges in the primitive cell, in our DFT code (216 atoms): 29 s on one H100.", "r²SCAN in our DFT code: both charges' relaxations, the points of both curves, and the searches for lower electronic states (215 atoms): 2,979 s on 32 vCPUs (AMD EPYC).", "r²SCAN relaxation of the perfect supercell, and band edges in the primitive cell, in our DFT code (216 atoms): 36 s on 32 vCPUs (AMD EPYC)."]}